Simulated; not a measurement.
{"formula": "CsKGeBr4", "space_group": "I4mm", "property": "spin–orbit splittings at the band edges", "method": {"name": "r²SCAN with spin–orbit coupling", "program": "dft", "known_error": "In our tests on 11 semiconductors with no atom heavier than tellurium, r²SCAN's split-off energies were typically 5% under the measured ones (in Carrier and Wei, arXiv:cond-mat/0403409), while its gaps are usually too narrow, and its spin splittings have had only one test against measurement (Sakano et al., arXiv:1205.3005)."}, "notes": ["The bands, and so the gap, were made self-consistent with spin–orbit coupling, with no atom moved.", "Coordinates of k are in the reciprocal axes of the conventional cell.", "The remaining notes are on the crystal's structure and ground state.", "The gap of a halide in r²SCAN+rVV10 is typically 25 to 35% too narrow, by our tests."], "structure": {"cell": {"a": 5.424, "c": 17.201}, "sites": [["Cs", "2a", 0, 0, 0], ["K", "2a", 0, 0, 0.2795], ["Ge", "2a", 0, 0, 0.6447], ["Br", "2a", 0, 0, 0.4703], ["Br", "2a", 0, 0, 0.7989], ["Br", "4b", 0, 0.5, 0.1475]], "relaxed_in": "r²SCAN+rVV10", "starting_structure": "a calculated one from the Alexandria database"}, "values": {"r²SCAN_gap_without_the_coupling_eV": 1.32, "r²SCAN_gap_with_the_coupling_eV": 1.25, "valence_top_at": "zone-boundary point k = (0.5, 0.5, 0)", "conduction_bottom_at": "zone-boundary point k = (0.5, 0.5, 0)", "valence_spin_splitting_meV": 0, "valence_spin_splitting_coefficient_α_eV_Å": 0.23, "conduction_spin_splitting_meV": 0, "conduction_spin_splitting_coefficient_α_eV_Å": 0.22}, "ground_state": {"method": "r²SCAN+rVV10", "program": "dft", "energy_above_hull_meV_per_atom": 50, "magnetic_order": "none"}, "notes_on_the_results": {"notes": ["Without the coupling, neither edge is a threefold level that lies clear of the other bands, so no split-off energy is given.", "Spins at the valence edge: the band's two branches lie within 1 meV of each other. Near the zone-boundary point k = (0.5, 0.5, 0) they part by 2αk, with a linear coefficient α of 0.23 eV Å along [1 1 0], 0.19 along [1 −1 0], and next to nothing at right angles to both. The spins circle round the point at right angles to k, in Rashba's pattern. Their component along any one axis makes up at most 61% of their squared length, with each direction of k weighted by its splitting squared. The points that are equivalent to it, or nearly, have other axes, and over them all the share is 50%. Rashba's pattern makes up 99% of the spins' squared length, with the same weights.", "Spins at the conduction edge: the band's two branches lie within 1 meV of each other. Near the zone-boundary point k = (0.5, 0.5, 0) they part by 2αk, with a linear coefficient α of 0.22 eV Å along [1 1 0], 0.13 along [1 −1 0], and next to nothing at right angles to both. The spins turn the opposite way to k as k goes round the point, in Dresselhaus's pattern. Their component along any one axis makes up at most 74% of their squared length, with each direction of k weighted by its splitting squared. The points that are equivalent to it, or nearly, have other axes, and over them all the share is 50%. Rashba's pattern makes up 6% of the spins' squared length, with the same weights."]}, "run_times": {"this_property": ["r²SCAN single point, 2 runs (7 atoms): 4 s (36 k-points) and 18 s (147 k-points) on 4 vCPUs (Intel Xeon).", "r²SCAN single point with band energies, 6 runs (7 atoms, 36 k-points): from 7 s (bands at 7 k-points) to 16 s (bands at 51 k-points) on 4 vCPUs (Intel Xeon), summing to 61 s.", "r²SCAN+SOC single point with band energies (7 atoms, 36 k-points, with a search for the band edges over many further k-points): 14 s on 16 vCPUs (Intel Xeon).", "Together these used 9.3 vCPU-minutes."]}}